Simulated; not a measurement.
{"formula": "ZnS", "space_group": "F-43m", "property": "self-trapping of a carrier as a small polaron", "of": {"carrier": "hole"}, "method": {"name": "r²SCAN supercell at one k-point, searched from several distortions in PBEsol, with the carrier's self-interaction avoided by taking its energy from an orbital of the distorted, neutral cell and its forces from a run with a twentieth of it", "program": "VASP 6.6.1, with our DFT code for the permittivities", "known_error": "In 34 cases in oxides and halides, of which only three were free holes, it agreed with measurement on whether a carrier traps itself."}, "notes": ["The supercell has 54 atoms, and its images lie 11.4 Å apart. In that cell, at one mean-value k-point, away from Γ, VASP relaxed three starting distortions with PBEsol, in which none bound the hole, and then the likeliest of them with r²SCAN. In r²SCAN, at that k-point, the undistorted cell's highest filled orbital is 73% on S and 27% on Zn, counting only what lies within spheres about the atoms.", "A starting distortion around a single atom was calculated for S and Zn. The valence-band top is mixed with Zn's 3d levels, which r²SCAN puts too high. That favours a free hole, so a hole that would trap itself may have been missed.", "The remaining notes are on the crystal's structure and ground state.", "The gap in r²SCAN is typically 20 to 30% too narrow, by our tests."], "structure": {"cell": {"a": 5.39}, "sites": [["Zn", "4a", 0, 0, 0], ["S", "4c", 0.25, 0.25, 0.25]], "relaxed_in": "r²SCAN", "starting_structure": "a measured one from the Crystallography Open Database"}, "values": {"trapping_energy_eV": 0.0}, "ground_state": {"method": "r²SCAN", "program": "our DFT code", "energy_above_hull_meV_per_atom": 0, "magnetic_order": "none"}, "notes_on_the_results": {"notes": ["No self-trapped hole was found. From the likeliest starting structure it spread too far to count as localised in both functionals, even when the forces that it exerts on the atoms were artificially increased. So the trapping energy is given as 0. A large polaron, wider than the cell, isn't ruled out."]}, "run_times": {"this_property": ["Our DFT code, r²SCAN single point (2 atoms, 6×6×6 k-mesh): 4 s on 4 vCPUs (AMD EPYC).", "Our DFT code, r²SCAN DFPT Γ-point phonons, permittivity and Born charges with their ground state (2 atoms, 7×7×7 k-mesh, 7×7×7 k-mesh for the density and further k-points of its own for the field's response): 7 s on 4 vCPUs (AMD EPYC).", "pydefect, finite-size charge corrections: 3 s on 4 vCPUs (AMD EPYC)."]}}